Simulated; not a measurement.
{"formula": "Y2ScRu2", "space_group": "Immm", "property": "relaxed structure and formation energy", "method": {"name": "r²SCAN", "program": "dft", "known_error": "On alloys and other crystals with few anions or none in our tests, it missed measured formation enthalpies by 0.05 eV per atom and volumes by 1.5% on average. Its competing phases and elements may have used any of our builds. Put on one zero, their energies agreed within 0.13 meV per atom in nine of ten, but about one magnetic run in fifty ended in another state."}, "notes": ["A learned potential took the relaxation's first steps, and DFT finished it. No distortion of lower symmetry was looked for, except any that an order of spins or orbitals brings, so the crystal may be unstable against one.", "The hull is built from a list of measured and predicted phases of these elements, in the same method. Most of those were relaxed by a learned potential and then loosely by DFT, which in a few left the potential's cell as it was.", "In our tests the cohesive energies of 22 transition metals missed by 0.4 eV per atom on average, and a compound carries its elements' errors in proportion.", "The states at the Fermi level are averaged over about 0.1 eV.", "The formation energy is relative to hcp Y (ferromagnetic in r²SCAN, unlike the real metal; the moments lower that metal by about 40 meV per Y atom), hcp Sc (ferromagnetic in r²SCAN, unlike the real metal; the moments lower that metal by about 40 meV per Sc atom) and hcp Ru.", "Our list of phases has no other structure of this formula, so none was compared."], "values": {"formation_energy_eV_per_atom": -0.375, "energy_above_hull_meV_per_atom": 45, "cohesive_energy_eV_per_atom": 5.35, "band_gap_eV": 0.0, "states_at_fermi_level_per_eV_per_atom": 0.67, "unenhanced_sommerfeld_coefficient_mJ_per_K2_per_mol_of_atoms": 1.57, "density_g_per_cm3": 6.57, "volume_Å3_per_atom": 21.49, "magnetic_order": "none", "dimensions_of_bonding": 3, "is_polar": false, "nearest_neighbours_Å": {"Sc–Ru": 2.64, "Y–Ru": 3.01}, "neighbours": {"Y": "6 Ru (4 at 3.01 and 2 at 3.10 Å), 4 Sc (2 at 3.33 and 2 at 3.46 Å) and 5 Y (1 at 3.50 and 4 at 3.73 Å)", "Sc": "4 Ru at 2.64 Å and 8 Y (4 at 3.33 and 4 at 3.46 Å) [distorted icosahedron]", "Ru": "2 Sc at 2.64 Å, 1 Ru at 2.67 Å and 6 Y (4 at 3.01 and 2 at 3.10 Å)"}, "lowest_mixture_of_other_formulas": [{"formula": "ScRu", "space_group": "Pm-3m", "share_of_atoms": 0.4, "formation_energy_eV_per_atom": -0.559, "structure_is_from": "the Materials Project"}, {"formula": "Y7Ru3", "space_group": "Pnma", "share_of_atoms": 0.4, "formation_energy_eV_per_atom": -0.326, "structure_is_by_analogy": true}, {"formula": "Y3Ru2", "space_group": "I4/mmm", "share_of_atoms": 0.2, "formation_energy_eV_per_atom": -0.331, "structure_is_by_analogy": true}], "energy_above_that_mixture_meV_per_atom": 45}, "structure": {"cell": {"a": 4.12, "b": 5.966, "c": 8.741}, "sites": [["Y", "4i", 0, 0, 0.2999], ["Sc", "2b", 0, 0.5, 0.5], ["Ru", "4g", 0, 0.2765, 0]], "relaxed_in": "r²SCAN", "before_relaxation": {"source": "a calculated one from the Alexandria database", "space_group": "Immm", "cell": {"a": 4.161, "b": 5.964, "c": 8.745}, "sites": [["Y", "4i", 0, 0, 0.2995], ["Sc", "2b", 0, 0.5, 0.5], ["Ru", "4g", 0, 0.2749, 0]]}}, "notes_on_the_results": {"notes": ["No lower state came from starting with parallel or opposed spins."]}, "run_times": {"relaxation_and_ground_state": ["The learned potential PET-MAD, first guess at the structure, which DFT may not use (5 atoms): 11 s on 4 vCPUs (Intel Xeon).", "r²SCAN single point, 10 runs: from 7 s (5 atoms, 288 k-points, light settings) to 24 s (10 atoms, 144 k-points, spin-polarised, light settings) on 4 vCPUs (AMD EPYC), summing to 2.3 min.", "r²SCAN single point, 2 runs (10 atoms, 144 k-points, spin-polarised, light settings): 9 to 11 s each on 16 vCPUs (AMD EPYC).", "r²SCAN relaxation (5 atoms, 432 k-points, 8 steps): 20 s on 4 vCPUs (AMD EPYC).", "r²SCAN single point with band energies (5 atoms, 576 k-points, bands at 323 k-points): 16 s on 4 vCPUs (AMD EPYC).", "Together these used 18 vCPU-minutes."]}}